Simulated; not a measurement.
{"formula": "WMo11", "space_group": "Immm", "property": "relaxed structure and formation energy", "method": {"name": "r²SCAN", "program": "dft", "known_error": "On alloys and other crystals with few anions or none in our tests, it missed measured formation enthalpies by 0.05 eV per atom and volumes by 1.5% on average. Its competing phases and elements may have used any of our builds. Put on one zero, their energies agreed within 0.13 meV per atom in nine of ten, but about one magnetic run in fifty ended in another state."}, "notes": ["A learned potential took the relaxation's first steps, and DFT finished it. No distortion of lower symmetry was looked for, except any that an order of spins or orbitals brings, so the crystal may be unstable against one.", "The values with spin–orbit coupling rest on a further run, with no atom moved. All the others leave it out.", "The hull is built from a list of measured and predicted phases of these elements, in the same method. Most of those were relaxed by a learned potential and then loosely by DFT, which in a few left the potential's cell as it was.", "In our tests the cohesive energies of 22 transition metals missed by 0.4 eV per atom on average, and a compound carries its elements' errors in proportion.", "The states at the Fermi level are averaged over about 0.1 eV.", "A label such as Mo1 counts that element's sites, in the structure's order.", "The formation energy is relative to bcc W and bcc Mo.", "Our list of phases has no other structure of this formula, so none was compared."], "values": {"formation_energy_eV_per_atom": 0.0, "energy_above_hull_meV_per_atom": 1, "cohesive_energy_eV_per_atom": 5.83, "band_gap_eV": 0.0, "states_at_fermi_level_per_eV_per_atom": 0.53, "unenhanced_sommerfeld_coefficient_mJ_per_K2_per_mol_of_atoms": 1.24, "density_g_per_cm3": 10.96, "volume_Å3_per_atom": 15.65, "magnetic_order": "none", "formation_energy_with_spin_orbit_eV_per_atom": 0.002, "band_gap_with_spin_orbit_eV": 0.0, "states_at_fermi_level_with_spin_orbit_per_eV_per_atom": 0.52, "dimensions_of_bonding": 3, "is_polar": false, "nearest_neighbours_Å": {"Mo–Mo": 2.73, "W–Mo": 2.73}, "neighbours": {"W": "14 Mo (8 at 2.73 and 6 at 3.15 Å)", "Mo1": "12 Mo (8 at 2.73 and 4 at 3.15 Å) and 2 W at 3.15 Å", "Mo2": "12 Mo (6 at 2.73 and 6 at 3.15 Å) and 2 W at 2.73 Å", "Mo3": "14 Mo (8 at 2.73 and 6 at 3.15 Å)", "Mo4": "12 Mo (8 at 2.73 and 4 at 3.15 Å) and 2 W at 3.15 Å", "Mo5": "13 Mo (7 at 2.73 and 6 at 3.15 Å) and 1 W at 2.73 Å"}, "lowest_mixture_of_other_formulas": [{"formula": "Mo", "share_of_atoms": 0.833}, {"formula": "WMo", "space_group": "Pm-3m", "share_of_atoms": 0.167, "formation_energy_eV_per_atom": -0.008, "structure_is_from": "OQMD"}], "energy_above_that_mixture_meV_per_atom": 1}, "structure": {"cell": {"a": 4.458, "b": 6.3, "c": 13.375}, "sites": [["W", "2a", 0, 0, 0], ["Mo", "2d", 0.5, 0, 0.5], ["Mo", "4h", 0, 0.2497, 0.5], ["Mo", "4i", 0, 0, 0.3331], ["Mo", "4j", 0.5, 0, 0.1664], ["Mo", "8l", 0, 0.2501, 0.1667]], "relaxed_in": "r²SCAN", "before_relaxation": {"source": "a guess, made by putting other elements into another crystal's structure, and relaxing or resizing it with learned potentials", "space_group": "Immm", "cell": {"a": 4.478, "b": 6.324, "c": 13.423}, "sites": [["W", "2a", 0, 0, 0], ["Mo", "2d", 0.5, 0, 0.5], ["Mo", "4h", 0, 0.25, 0.5], ["Mo", "4i", 0, 0, 0.333], ["Mo", "4j", 0.5, 0, 0.1658], ["Mo", "8l", 0, 0.25, 0.1667]]}}, "notes_on_the_results": {"notes": ["The relaxed crystal is itself among the listed phases, one built by analogy with a form of V₆WMo₅.", "No lower state came from starting with parallel spins."]}, "run_times": {"relaxation_and_ground_state": ["The learned potential PET-MAD, first guess at the structure, which DFT may not use (12 atoms): 13 s on 4 vCPUs (AMD EPYC).", "r²SCAN single point, 4 runs (12 atoms): from 12 s (48 k-points, spin-polarised) to 27 s (200 k-points, spin-polarised, light settings) on 4 vCPUs, summing to 74 s.", "r²SCAN single point (12 atoms, 480 k-points): 8 s on 16 vCPUs (AMD EPYC).", "r²SCAN relaxation, 2 runs (12 atoms): 10 s (192 k-points, 6 steps) and 19 s (480 k-points, 5 steps) on 16 vCPUs (AMD EPYC).", "r²SCAN single point with band energies (12 atoms, 243 k-points, bands at 220 k-points): 8 s on 16 vCPUs (AMD EPYC).", "r²SCAN single point with density of states (12 atoms, 135 k-points, 1,080-point k-mesh for the density of states): 13 s on 16 vCPUs (AMD EPYC).", "r²SCAN+SOC single point with density of states (12 atoms, 135 k-points, 1,080-point k-mesh for the density of states): 36 s on 16 vCPUs (AMD EPYC).", "Together these used 31 vCPU-minutes."]}}